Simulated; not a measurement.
{"formula": "LaAl", "space_group": "Cmcm", "property": "relaxed structure and ground state", "method": {"name": "LDA", "program": "dft", "in_general": "The crystal is relaxed with density functional theory in a plane-wave PAW code, using LDA, the local density approximation, with spin. DFT starts from a learned potential's guess (PET-MAD or PET-OMat) where that lies near the starting structure, and from the starting structure too where the guess goes far. A few collinear magnetic orders are tried wherever a moment survives, and the relaxation keeps the starting symmetry unless such an order lowers it. All this is at 0 K, for perfectly ordered crystals, without zero-point energy, spin–orbit coupling, a Hubbard U or long-range dispersion forces.", "caveats": ["Its PAW files were made for PBE, and in tests two programs' LDA formation energies typically differed by 0.01 eV per atom, and by 0.02 in oxides."]}, "structure": {"cell": {"a": 9.301, "b": 7.622, "c": 5.582}, "sites": [["La", "8g", 0.1786, 0.3327, 0.25], ["Al", "4a", 0, 0, 0], ["Al", "4c", 0, 0.6925, 0.25]], "relaxed_in": "LDA", "starting_structure": "a calculated one from the Materials Project", "before_relaxation": {"space_group": "Cmcm", "cell": {"a": 9.471, "b": 7.795, "c": 5.742}, "sites": [["La", "8g", 0.1774, 0.3357, 0.25], ["Al", "4a", 0, 0, 0], ["Al", "4c", 0, 0.6983, 0.25]]}}, "values": {"volume_Å3_per_atom": 24.73, "density_g_per_cm3": 5.57, "formation_energy_eV_per_atom": -0.403, "band_gap_eV": 0.0, "magnetic_order": "none"}, "notes_on_the_results": {"notes": ["Relaxed LaAl: space group Cmcm, 8 atoms in the primitive cell, 24.73 Å³ per atom, 5.57 g/cm³", "Neighbours: La has 8 Al at 3.17 to 3.54 Å and 7 La (3 at 3.32 to 3.34 and 4 at 3.78 to 4.04 Å). Al1 has 4 Al (2 at 2.73 and 2 at 2.79 Å) and 8 La (4 at 3.34 and 4 at 3.54 Å) [icosahedron]. Al2 has 2 Al at 2.73 Å (62° apart) and 8 La (2 at 3.17, 2 at 3.21 and 4 at 3.25 Å).", "Formation energy: −0.403 eV per atom, from double hcp La (space group P6_3/mmc) and fcc Al (space group Fm-3m).", "Magnetism: no moments. No lower state came from starting with parallel spins.", "Band gap (LDA): none, so it is a metal. The density of states at the Fermi level, averaged over about 0.1 eV, is 0.42 per eV per atom."]}, "run_times": {"this_calculation": ["LDA single point, 5 runs (8 atoms): from 9 s (48 k-points, spin-polarised) to 18 s (448 k-points) on 4 vCPUs (Intel Xeon), summing to 62 s.", "LDA relaxation (8 atoms, 180 k-points, 6 steps): 23 s on 4 vCPUs (Intel Xeon).", "LDA single point with band energies (8 atoms, 240 k-points, bands at 222 k-points): 11 s on 16 vCPUs (AMD EPYC).", "Together these used 8.6 vCPU-minutes."]}}